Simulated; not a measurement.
{"formula": "Li4AlCr3O8", "space_group": "P2/m", "property": "orbital make-up of the electronic states", "method": {"name": "r²SCAN+U (U = 1 eV on Cr), with Löwdin's projections of the states", "program": "our DFT code", "known_error": "In our tests on eleven compounds of Cr to Ni, VASP's U, which acts on other orbitals than our DFT code's, gave the d states 1 to 9 points more of the valence edge, in one made the lowest empty state another band's, and moved the d states' centre up by up to 0.4 eV and the anion's p down by up to 0.6 in the five where those were compared, while another choice of orbitals often changes a share by 10 to 60% of itself."}, "notes": ["Our DFT code projects the states on free atoms' orbitals, made orthogonal by Löwdin's method, and our own script averages over energy, so counts and shares are approximate.", "A shell's centre is the mean energy of the middle 80% of its filled states, over all its element's atoms, and its marks are the means around their 10% and 90% points. Its count includes its share of the bonds, so a formally empty shell has one too.", "What a shell has below the lowest energy that is counted, as in the 2s bands of N, O and F, is left out, so its count can be short.", "Energies are from the valence-band top, and states are counted down to −12 eV. A shell may have gaps between its marks, so its centre is a mean and needn't be a level. Weight in a distant band can pull a mark far out, and the centre too.", "The U lowers the filled states of the shell that it acts on and raises the empty ones, so these figures depend on its size.", "The shares of the highest filled and the lowest empty state are means over any states that are degenerate with them. Those within 0.3 eV can differ, since a flatter band nearby can outweigh that state.", "The rest of the states lies in shells that aren't named, such as most elements' outer s, or in no orbital, as between the atoms. Most metals' empty p shells aren't projected on, so their neighbours' counts and shares take in part of that weight.", "The remaining notes are on the crystal's structure and ground state.", "In our tests on oxides, the gap in r²SCAN with a U missed measured ones by 0.5 eV on average, and was about as often too wide as too narrow.", "r²SCAN+U can choose the wrong magnetic order, or give one to a crystal that really has none."], "structure": {"cell": {"a": 4.974, "b": 5.764, "c": 5.053, "beta": 109.14}, "sites": [["Li", "1a", 0, 0, 0], ["Li", "1b", 0, 0.5, 0], ["Li", "2j", 0.5, 0.2469, 0], ["Al", "1g", 0.5, 0, 0.5], ["Cr", "1h", 0.5, 0.5, 0.5], ["Cr", "2k", 0, 0.2475, 0.5], ["O", "2m", 0.2536, 0, 0.7217], ["O", "2n", 0.2396, 0.5, 0.7287], ["O", "4o", 0.2651, 0.241, 0.2778]], "relaxed_in": "r²SCAN+U (U = 1 eV on Cr)", "starting_structure": "a calculated one from the Materials Project"}, "values": {"filled_shells": {"Al 3p": {"electrons_per_atom": 0.6, "centre_eV": -4.94, "lower_mark_eV": -5.8, "upper_mark_eV": -2.3}, "Cr 3d": {"electrons_per_atom": 4.1, "centre_eV": -2.24, "lower_mark_eV": -5.5, "upper_mark_eV": -0.3}, "O 2p": {"electrons_per_atom": 5.1, "centre_eV": -3.52, "lower_mark_eV": -5.6, "upper_mark_eV": -1.5}}, "shares_within_0.3_eV_of_the_valence_band_top_percent": {"Cr 3d": 64, "O 2p": 32, "the rest": 3}, "shares_within_0.3_eV_of_the_conduction_band_bottom_percent": {"Cr 3d": 75, "O 2p": 18, "the rest": 7}, "shares_of_the_highest_filled_state_percent": {"Cr 3d": 60, "O 2p": 36, "the rest": 3}, "shares_of_the_lowest_empty_state_percent": {"Cr 3d": 77, "O 2p": 14, "the rest": 8}}, "ground_state": {"method": "r²SCAN+U", "program": "our DFT code", "energy_above_hull_meV_per_atom": 2, "magnetic_order": "antiferromagnetic"}, "run_times": {"this_property": ["Our DFT code, r²SCAN+U single point with density of states (32 atoms, 96 k-points, 768-point k-mesh for the density of states, spin-polarised): 98 s on 16 vCPUs (Intel Xeon)."]}}